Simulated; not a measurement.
{"formula": "PdSiSe3", "space_group": "C2/m", "property": "refractive index and optical absorption", "method": {"name": "r²SCAN+rVV10 by independent particles, moved to HSE06's gap, without excitons, local fields, phonons or spin–orbit coupling", "program": "dft", "known_error": "In our tests on 54 crystals with direct gaps over 1.2 eV, it missed the refractive index measured below the gap by 3% on average, while Abbe numbers were about a quarter too high, and absorption near the edge was often only half the measured."}, "notes": ["Local fields would lower the index and the absorption most for light polarised perpendicular to its chains.", "The onsets share the error of HSE06's gap. In our tests on nine compounds of Pd, Pt or Ir without moments, none an oxide, fluoride or chloride, HSE06 missed the measured gap by 0.3 eV on average, either way.", "Coordinates of k are in the reciprocal axes of the conventional cell.", "The remaining notes are on the crystal's structure and ground state.", "The gap in r²SCAN+rVV10 is typically 20 to 30% too narrow, by our tests."], "caution": "Some of these results are doubtful; see the notes after them.", "structure": {"cell": {"a": 14.611, "b": 3.579, "c": 9.483, "beta": 105.62}, "sites": [["Pd", "4i", 0.1099, 0, 0.4717], ["Si", "4i", 0.4145, 0, 0.1965], ["Se", "4i", 0.1286, 0, 0.9604], ["Se", "4i", 0.321, 0, 0.3548], ["Se", "4i", 0.4242, 0, 0.7116]], "relaxed_in": "r²SCAN+rVV10", "starting_structure": "a calculated one from the Alexandria database"}, "values": {"refractive_index_at_long_wavelengths": 2.87, "electronic_permittivity": 8.24, "refractive_index_at_589_nm": 3.46, "refractive_index_at_589_nm_by_polarisation": {"at 5° from a": 2.91, "along b": 3.59, "nearly perpendicular to the ab plane": 3.81}, "birefringence_at_long_wavelengths": 0.565, "birefringence_at_589_nm": 0.9, "abbe_number": null, "onset_of_direct_absorption_at_1_per_μm_eV": 2.12, "onset_above_band_gap_eV": 0.28, "onset_of_direct_absorption_at_10_per_μm_eV": 2.37, "direct_absorption_at_589_nm_per_μm": 0.76, "efficiency_of_an_ideal_solar_cell_0.5_μm_thick_by_direct_absorption_percent": 16.9}, "ground_state": {"method": "r²SCAN+rVV10", "program": "dft", "energy_above_hull_meV_per_atom": 0, "magnetic_order": "none"}, "notes_on_the_results": {"notes": ["Every transition is moved up by 0.67 eV, which makes the least direct gap 2.09 eV, as in HSE06. The band gap in HSE06 is 1.83 eV, and without phonons nothing is absorbed between the two.", "The transition across r²SCAN+rVV10's least direct gap, at a point near k = (0.01, 0.2, 0.5), is weak: its Kane energy 2|p|²/m is 0.37 eV, as a mean over polarisations. The first transition at that point whose mean Kane energy is 1 eV or more lies 0.22 eV higher.", "Some polarisation reaches 1 per μm at 2.09 eV, and at 2.27 eV all of them do, a spread of 0.19 eV. The first polarisation lies at 27° from a and the last along b, 90° apart.", "Up to 9 eV, the mean ε₂, smoothed, has peaks of 14 at 3.3 eV and 9.0 at 6.0 eV.", "Light of 589 nm lies above the direct gap, so the index there is the real part of a complex one, which we haven't tested and which can change fast with the wavelength. The mean index rises by 0.4544 from 656 to 486 nm, for an Abbe number of 5.4, which doesn't count, since the crystal absorbs at or near those wavelengths.", "Sunlight (AM1.5G) offers 18.7 mA/cm² above the band gap of 1.83 eV, of which a film 500 nm thick on a mirror, with no reflection at its front, absorbs 12.0 by direct transitions. With only the radiative loss of a perfect absorber with that gap, a film's efficiency would be 16.9%.", "The remaining notes are on the crystal's structure and ground state.", "The crystal's relaxation moved far from the starting structure."]}, "run_times": {"this_property": ["HSE06 single point with band energies (10 atoms, 60 k-points, bands at 7 k-points): 46 s on 16 vCPUs (AMD EPYC).", "r²SCAN+rVV10 single point with independent-particle optics, 2 runs (10 atoms, 81 k-points): 30 s (1 k-point for the optics, 26 empty bands) and 19 min (55 empty bands) on 4 vCPUs (AMD EPYC).", "Together these used 90 vCPU-minutes."]}}